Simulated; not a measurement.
{"material": "amorphous Al₆₈Si₃₂ oxide", "nominal_atomic_percent": {"Al": 25.56, "O": 62.41, "Si": 12.03}, "how_its_cells_were_made": "The learned potential PET-MAD-S 1.6 cooled 6 melts of about 100 atoms (starting temperature 3700 to 4400 K) at 81 to 96 K/ps, with its pressure corrected to DFT's, to 45% of their starting temperature, and then to 300 K in a few ps. VASP, in r²SCAN+rVV10 without spin, then relaxed each glass's atoms and volume at 0 K. Springs kept the hot anions from pairing. So fast a quench leaves more disorder than a real glass has, and the composition may really crystallise or unmix.", "cell": "Number 1 of 6. One cell's values scatter about the glass's.", "atoms_in_the_cell": {"Al": 26, "O": 63, "Si": 12}, "structure": {"method": "A learned potential's quench, last relaxed in r²SCAN+rVV10 by our DFT code.", "cubic_cell_side_angstrom": 10.514, "positions_angstrom": {"Al": [[4.15, 10.19, 2.53], [4.34, 0.36, 5.17], [6.45, 0.44, 9.04], [6.79, 10.08, 3.67], [4.69, 4.66, 0.82], [1.55, 8.6, 9.87], [6.97, 5.81, 9.45], [3.63, 2.15, 9.96], [7.02, 1.19, 6.5], [9.99, 10.46, 4.81], [10.48, 2.95, 5.85], [5.87, 8.02, 7.63], [8.45, 8.04, 3.41], [0.67, 2.13, 8.59], [10.0, 5.47, 3.25], [3.17, 2.36, 2.59], [0.73, 5.94, 5.95], [7.4, 3.84, 2.66], [3.46, 6.68, 5.77], [10.32, 2.43, 2.92], [1.16, 5.85, 0.77], [5.04, 4.98, 3.45], [2.0, 4.43, 3.82], [9.27, 9.77, 0.18], [5.67, 7.86, 4.48], [4.68, 5.04, 8.29]], "O": [[6.29, 0.23, 5.26], [5.96, 0.27, 2.23], [1.2, 7.4, 8.72], [10.46, 1.36, 1.54], [5.37, 4.05, 6.86], [4.64, 9.37, 4.08], [3.91, 1.12, 3.58], [6.0, 4.71, 1.98], [7.41, 5.41, 6.39], [2.12, 5.2, 9.95], [8.47, 5.25, 8.82], [3.83, 3.42, 8.58], [3.53, 9.97, 6.49], [10.34, 7.31, 3.79], [9.35, 3.62, 6.96], [9.0, 8.52, 1.44], [2.45, 7.72, 3.21], [9.3, 9.01, 9.12], [0.9, 9.7, 4.14], [1.16, 2.33, 6.94], [5.62, 4.64, 9.85], [3.78, 3.1, 0.95], [10.02, 6.2, 0.45], [9.18, 3.84, 2.82], [1.51, 2.82, 3.16], [3.24, 5.99, 7.65], [4.04, 8.83, 1.44], [2.41, 5.28, 5.32], [4.63, 6.42, 4.27], [10.08, 0.81, 8.77], [3.87, 6.08, 1.55], [8.51, 6.31, 2.57], [1.9, 7.51, 0.74], [5.45, 1.29, 10.38], [5.66, 6.54, 8.49], [9.81, 9.98, 6.46], [4.26, 1.96, 5.95], [10.02, 1.74, 4.56], [6.69, 8.42, 3.06], [8.59, 9.88, 3.85], [2.85, 9.43, 9.15], [7.57, 7.9, 7.42], [6.48, 4.27, 4.25], [3.67, 3.93, 3.38], [0.18, 4.56, 4.78], [7.76, 0.2, 7.79], [1.81, 1.72, 10.0], [0.7, 5.2, 7.65], [6.04, 1.79, 7.88], [5.37, 9.59, 8.41], [9.71, 6.7, 6.28], [7.45, 2.65, 5.77], [7.36, 6.84, 0.24], [1.75, 7.54, 5.64], [7.31, 2.36, 1.74], [7.65, 0.25, 0.06], [3.77, 1.16, 8.42], [2.68, 0.73, 1.57], [10.4, 3.49, 9.39], [0.65, 9.87, 0.28], [1.11, 5.3, 2.45], [4.93, 7.72, 6.2], [7.56, 7.44, 4.93]], "Si": [[1.23, 8.14, 4.18], [8.72, 6.94, 1.02], [9.72, 4.42, 8.29], [1.27, 0.81, 0.76], [1.86, 5.96, 8.56], [3.19, 7.54, 1.77], [9.33, 10.14, 7.97], [8.15, 6.87, 6.33], [6.74, 4.07, 5.88], [6.61, 1.13, 1.04], [4.55, 2.45, 7.42], [3.75, 10.08, 8.04]]}}, "density": {"method": "The volume that VASP's r²SCAN+rVV10 gave after the learned potential's quench.", "known_error": "It was 4% from the measured density (root mean square) in 45 oxide glasses and dense films.", "g_per_cm3": 2.92}, "thermal_conductivity": {"method": "Calculated by the harmonic theory of Allen and Feldman, in r²SCAN+rVV10 without spin, by our plane-wave PAW DFT code. That relaxed the cell's atoms again at its volume, to 0.003 eV/Å, and found its force constants by perturbation theory, at 500 eV and Γ. They were interpolated to 4×4×4 wavevectors, with the long-ranged forces of the Born charges. A mode's diffusivity sums its couplings to the others by the heat flux, and we gave that sum's delta function a Gaussian's standard deviation of 1.5 meV, which is four spacings of the lower half of the modes. The modes have Bose–Einstein statistics, and the structure is frozen at every temperature. Anharmonicity, the long free paths of sound waves, any electrons' heat and a film's interfaces are left out.", "known_error": "It usually reads low, and it failed its check on films. For about 55 bulk oxide glasses at room temperature, it gave a median 0.8 of the measured value, and 0.65 to 1.1 for eight in ten. About a quarter of those were measured as diffusivities, which we multiplied by our own heat capacities. For 19 oxide and nitride films the median was 0.8 too, but that range was 0.5 to 1.6, and it predicted the changes between one laboratory's films no better than assuming none. In–Zn and In–Ga–Zn oxides read 0.45 to 0.75, and no oxide of Hf or Zr could be checked. Other temperatures are nearly unchecked, and the cold values can be much lower still, as Si₃N₄'s was at 100 K.", "at_300_k_w_per_m_k": 1.23, "along_x_y_and_z_at_300_k_w_per_m_k": [1.2, 1.19, 1.3], "by_temperature_w_per_m_k": {"100 K": 0.5, "150 K": 0.767, "200 K": 0.97, "250 K": 1.12, "300 K": 1.23, "400 K": 1.37, "500 K": 1.46, "600 K": 1.51}}, "dielectric_response": {"method": "Perturbation theory in r²SCAN+rVV10 by our DFT code, on a shifted 2×2×2 mesh, with the ions' part from the harmonic modes at Γ. One soft mode can dominate that part in a cell.", "known_error": "These weren't themselves checked against measurements. In 356 oxide cells both constants were a median 2% above those of a method in VASP, whose static constant erred by about 25% against measured oxides. That one was 1.6 to 1.8 times too high for five of nine films with much La or Zr, and only 0.4 to 0.6 of the four highest measured constants, those of Nb₂O₅, SrTa₂O₆, LaLuO₃ and a bismuth borate.", "electronic_dielectric_constant": 2.65, "static_dielectric_constant": 6.9, "mean_born_charges_e": {"Al": 2.78, "O": -1.75, "Si": 3.15}}, "run_times": ["r²SCAN+rVV10 relaxation, perturbation theory with a field and Allen–Feldman sums in our DFT code (101 atoms): 330 s on 16 vCPUs (AMD EPYC)."]}